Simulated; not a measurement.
{"formula": "K2EuBe2F8", "space_group": "R-3m", "property": "magnetic ordering temperature, exchange couplings and magnons", "method": {"name": "r²SCAN+U (U = 5.4 eV on Eu) linear response, with a classical Monte Carlo", "program": "The DFT code and UppASD 6.0.2", "known_error": "It gave 0.5 to 2.9 times the measured one, and came within a quarter for none."}, "notes": ["These values belong to the calculated collinear order, which may well not be the real one, and another order would have others.", "The spins are turned slightly, with all the electrons free to relax, and the energy is mapped on E = −Σ J e·e over pairs of unit vectors, so a positive J favours parallel spins.", "The Curie–Weiss temperature is much rougher than an ordering temperature, and can have the wrong sign where couplings compete.", "A coupling's neighbours are the number of such pairs that an atom of its first site has, on average.", "With the same couplings, quantum spins S would have mean-field and Curie–Weiss temperatures (S + 1)/S times as large as these classical ones.", "The model leaves out the spins' dipolar energy, which matters where they order at a few kelvin.", "With a U the couplings and magnons may still be too strong. Classical spins order too low, which can hide that in the temperature.", "The remaining notes are on the crystal's structure and ground state.", "r²SCAN can make the volume of a compound of divalent Eu 5% too small.", "r²SCAN puts europium's filled 4f states too high, so the real gap may be much wider than r²SCAN's.", "r²SCAN can choose the wrong magnetic order, or give one to a crystal that really has none."], "caution": "The crystal's structure or ground state is in some doubt; see the notes after the results.", "values": {"curie_temperature_K": 0.18, "mean_field_temperature_K": 0.28, "curie_weiss_temperature_K": 0.28, "model_keeps_the_order": true, "magnon_bandwidth_meV": 0.031, "mean_spins_with_what_they_induce_μB": {"Eu": 7.0}, "chief_couplings": [{"pair": "Eu–Eu", "distance_Å": 5.37, "neighbours": 6, "J_meV": 0.01}]}, "structure": {"cell": {"a": 5.371, "c": 20.471}, "sites": [["K", "6c", 0, 0, 0.2018], ["Eu", "3a", 0, 0, 0], ["Be", "6c", 0, 0, 0.4027], ["F", "6c", 0, 0, 0.3274], ["F", "18h", 0.1575, 0.8425, 0.5726]], "relaxed_in": "r²SCAN", "starting_structure": "a calculated one from the Open Quantum Materials Database"}, "ground_state": {"method": "r²SCAN", "program": "dft", "energy_above_hull_meV_per_atom": 0, "magnetic_order": "ferromagnetic", "kind_of_order_is_decided_in_this_method": false}, "notes_on_the_results": {"notes": ["Europium's couplings are weak, so they can be sensitive to the PAW data, to the U, and to the orbitals on which that acts, which here are orthogonalised pseudo-atomic ones.", "In this calculation it is an insulator.", "All of one atom's couplings add up to: Eu +0.07 meV. The model fades them out between 7 and 14 Å, and each sum is of the faded ones, though the chief couplings are given whole.", "In the model this order is stable against every small turn, so no spiral, canting or other order lies lower.", "The magnons are from linear spin-wave theory without anisotropy, and the long waves' energy doesn't go as the square of their wavevector, so no stiffness is given for them.", "The response is on a k-mesh of 128 points, with a smearing of 0.05 eV.", "The remaining notes are on the crystal's structure and ground state.", "The magnetic order is undecided, since the lowest states are too close to rank with confidence.", "The gap depends on the order: in r²SCAN and on the same k-points, another state, with opposed spins and no net moment, has a gap that is 0.12 eV wider."]}, "run_times": {"this_property": ["r²SCAN+U single point (13 atoms, 108 k-points, spin-polarised, light settings): 15 s on 4 vCPUs (Intel Xeon).", "r²SCAN+U single point with exchange couplings (13 atoms, 128 k-points, spin-polarised): 4.1 min on 4 vCPUs (Intel Xeon).", "UppASD, classical Heisenberg Monte Carlo temperature scan with the model's ground state and spin waves (1 spin and 30 couplings per cell, supercells of some thousands of spins): 58 s on 2 vCPUs (Intel Xeon).", "Together these used 19 vCPU-minutes."]}}